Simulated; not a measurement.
{"formula": "BaBi3Fe3TiO12", "space_group": "R3", "property": "magnetic ground state among collinear orders", "method": {"name": "r²SCAN+U (U = 2.5 eV on Fe and 1.4 eV on Ti)", "program": "dft", "known_error": "On oxides and halides with a U in our tests, it told rightly whether a magnet has a net moment or is an antiferromagnet in 158 of 184, missed measured ordered moments by 0.3 μB on average, and gave an order to 10 of 11 that really have none. Its competing phases and elements may have used any of our builds. Put on one zero, their energies agreed within 0.13 meV per atom in nine of ten, but about one magnetic run in fifty ended in another state."}, "notes": ["The moments are spins alone, and a site's is that within a sphere whose radius is about 0.4 of its atom's shortest bond.", "A label such as Fe1 counts that element's sites, in the structure's order.", "The values with spin–orbit coupling rest on a further run, with no atom moved and the spins started along c. All the others leave it out.", "In our tests on oxides, the gap in r²SCAN with a U missed measured ones by 0.5 eV on average, and was about as often too wide as too narrow."], "caution": "Some of these results are doubtful; see the notes after them.", "values": {"magnetic_order": "antiferromagnetic", "kind_of_order_is_decided_in_this_method": true, "net_moment_μB_per_formula_unit": 0.0, "site_moments_μB": {"Fe1": [3.9, -3.9], "Fe2": [3.91, -3.91], "Fe3": [3.96, -3.96], "O1": [0.06, -0.06], "O2": [0.04, -0.04], "O3": [0.04, -0.04], "O4": [0.12, -0.12]}, "with_spin_orbit": {"sizes_of_spin_moments_μB": {"Fe": 3.92}}, "without_it_on_the_same_k_points": {"sizes_of_spin_moments_μB": {"Fe": 3.92}}, "list_of_orders": [{"order": "the ground state's order (spins opposed in all of the Fe1–Fe3 pairs at 4.03 Å, all of the Fe1–Fe2 pairs at 4.04 Å and all of the Fe2–Fe3 pairs at 5.59 Å)", "energy_meV_per_magnetic_atom": -141}, {"order": "spins opposed in all of the Fe1–Fe3 pairs at 4.03 Å, all of the Fe1–Fe2 pairs at 4.04 Å and none of the Fe2–Fe3 pairs at 5.59 Å", "energy_meV_per_magnetic_atom": -139}, {"order": "spins opposed in 2/3 of the Fe1–Fe3 pairs at 4.03 Å, 2/3 of the Fe1–Fe2 pairs at 4.04 Å and 1/3 of the Fe2–Fe3 pairs at 5.59 Å", "energy_meV_per_magnetic_atom": -102}, {"order": "parallel spins", "energy_meV_per_magnetic_atom": 0}]}, "structure": {"cell": {"a": 5.623, "c": 27.9}, "sites": [["Ba", "3a", 0, 0, 0.0004], ["Bi", "3a", 0, 0, 0.2341], ["Bi", "3a", 0, 0, 0.4846], ["Bi", "3a", 0, 0, 0.7337], ["Fe", "3a", 0, 0, 0.1264], ["Fe", "3a", 0, 0, 0.3748], ["Fe", "3a", 0, 0, 0.877], ["Ti", "3a", 0, 0, 0.6197], ["O", "9b", 0.0037, 0.4444, 0.2555], ["O", "9b", 0.1135, 0.7621, 0.8428], ["O", "9b", 0.1238, 0.3475, 0.0918], ["O", "9b", 0.1543, 0.7997, 0.3422]], "relaxed_in": "r²SCAN+U (U = 2.5 eV on Fe and 1.4 eV on Ti)", "starting_structure": "a calculated one from the Materials Project"}, "ground_state": {"method": "r²SCAN+U", "program": "dft", "energy_above_hull_meV_per_atom": 20}, "notes_on_the_results": {"notes": ["By their coarse meshes of k-points, the list's energies can be several meV off.", "Spins are opposed in all of the Fe1–Fe3 pairs at 4.00 Å and in all of the Fe1–Fe2 pairs at 4.02 Å. The spins form alternating (001) layers, 2.3 to 4.6 Å apart. The pairs that O bridges at over 140° are Fe–O–Fe at 4.00 Å (156°) and 4.02 Å (160°), all opposed.", "This is the lowest state found from 17 collinear starts. The list's distances and energies, per Fe, are from rougher runs with fewer k-points, on the structure relaxed from parallel spins. With the two compared states relaxed and with the full k-points, this state lies 147 meV per Fe below parallel spins. The list leaves out further states, from −100 up."]}}